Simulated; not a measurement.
{"formula": "Cs2KCu3P2", "space_group": "R-3m", "property": "Bader charges", "method": {"name": "r²SCAN+rVV10, with Bader's analysis of the density", "program": "our DFT code", "known_error": "In our tests on over 100 crystals, our DFT code's and VASP's mean charges of an element differed by 0.01 e in the median, and by about 0.3 e at most, in perchlorates, where our DFT code's match a calculation with all the electrons."}, "notes": ["A Bader charge is not an oxidation state: in a salt it's usually smaller, and in an alloy it also counts how the atoms share the space.", "Our own script averages the atoms' charges, and gives any maximum of the density on a bond between two like atoms of a non-metal or metalloid to those atoms.", "The remaining notes are on the crystal's structure and ground state.", "The gap in r²SCAN+rVV10 is typically 20 to 30% too narrow, by our tests."], "values": {"mean_charges_e": {"Cs": 0.67, "K": 0.82, "Cu": 0.0, "P": -1.08}, "mean_basin_volumes_Å3": {"Cs": 35.1, "K": 24.2, "Cu": 20.2, "P": 30.8}}, "structure": {"cell": {"a": 6.097, "c": 20.163}, "sites": [["Cs", "6c", 0, 0, 0.4074], ["K", "3a", 0, 0, 0], ["Cu", "9d", 0.5, 0, 0.5], ["P", "6c", 0, 0, 0.2339]], "relaxed_in": "r²SCAN+rVV10", "starting_structure": "a calculated one from the Open Quantum Materials Database"}, "ground_state": {"method": "r²SCAN+rVV10", "program": "our DFT code", "energy_above_hull_meV_per_atom": 69, "magnetic_order": "none"}, "run_times": {"this_property": ["Our DFT code, r²SCAN+rVV10 single point with Bader charges (8 atoms, 196 k-points): 35 s on 4 vCPUs (Intel Xeon)."]}}